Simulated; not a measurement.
{"formula": "ZrCoNiAl", "space_group": "F-43m", "property": "relaxed structure and formation energy", "method": {"name": "r²SCAN", "program": "dft", "known_error": "On magnetic metals in our tests, it missed measured formation enthalpies by 0.08 eV per atom and volumes by 2% on average. Its competing phases and elements may have used any of our builds. Put on one zero, their energies agreed within 0.13 meV per atom in nine of ten, but about one magnetic run in fifty ended in another state."}, "notes": ["A learned potential took the relaxation's first steps, and DFT finished it. No distortion of lower symmetry was looked for, except any that an order of spins or orbitals brings, so the crystal may be unstable against one.", "The hull is built from a list of measured and predicted phases of these elements, in the same method. Most of those were relaxed by a learned potential and then loosely by DFT, which in a few left the potential's cell as it was.", "In our tests the cohesive energies of 22 transition metals missed by 0.4 eV per atom on average, and a compound carries its elements' errors in proportion.", "The states at the Fermi level are averaged over about 0.1 eV.", "Our list of phases has no other structure of this formula, so none was compared.", "r²SCAN puts the magnetic metals Cr, Fe and Co too low in energy beside many of their compounds, so one that has been made can seem unstable, most of all where that element is among its competing phases. In our tests, the formation energies of CoSb, Co₂P, Zr₂Co, HfCo₂, FeGe, FeSi and Cr₃Si lay about 0.1 to 0.2 eV per atom above measured ones, but those of Pt's alloys with Cr or Fe (CrPt₃, FePt, FePt₃ and Fe₃Pt) lay about as far below.", "r²SCAN can give a metal moments that are too large, or that the real one lacks, and can choose the wrong order."], "structure": {"cell": {"a": 6.103}, "sites": [["Zr", "4a", 0, 0, 0], ["Co", "4c", 0.25, 0.25, 0.25], ["Ni", "4d", 0.75, 0.75, 0.75], ["Al", "4b", 0.5, 0.5, 0.5]], "relaxed_in": "r²SCAN", "before_relaxation": {"source": "a calculated one from the Open Quantum Materials Database", "space_group": "F-43m", "cell": {"a": 6.09}, "sites": [["Zr", "4a", 0, 0, 0], ["Co", "4c", 0.25, 0.25, 0.25], ["Ni", "4d", 0.75, 0.75, 0.75], ["Al", "4b", 0.5, 0.5, 0.5]]}}, "values": {"formation_energy_eV_per_atom": -0.575, "energy_above_hull_meV_per_atom": 1, "cohesive_energy_eV_per_atom": 5.24, "band_gap_eV": 0.0, "states_at_fermi_level_per_eV_per_atom": 0.18, "unenhanced_sommerfeld_coefficient_mJ_per_K2_per_mol_of_atoms": 0.42, "density_g_per_cm3": 6.89, "volume_Å3_per_atom": 14.21, "magnetic_order": "ferromagnetic", "kind_of_order_is_decided_in_this_method": true, "net_moment_μB_per_formula_unit": 2.0, "dimensions_of_bonding": 3, "is_polar": false, "nearest_neighbours_Å": {"Co–Al": 2.64, "Zr–Ni": 2.64}, "neighbours": {"Zr": "4 Ni at 2.64 Å, 4 Co at 2.64 Å and 6 Al at 3.05 Å", "Co": "4 Al at 2.64 Å, 4 Zr at 2.64 Å and 6 Ni at 3.05 Å", "Ni": "4 Zr at 2.64 Å, 4 Al at 2.64 Å and 6 Co at 3.05 Å", "Al": "4 Co at 2.64 Å, 4 Ni at 2.64 Å and 6 Zr at 3.05 Å"}, "lowest_mixture_of_other_formulas": [{"formula": "Co2ZrAl", "space_group": "Fm-3m", "share_of_atoms": 0.5, "formation_energy_eV_per_atom": -0.513, "structure_is_from": "the Materials Project"}, {"formula": "Ni2ZrAl", "space_group": "P6_3/mmc", "share_of_atoms": 0.5, "formation_energy_eV_per_atom": -0.639, "structure_is_from": "OQMD"}], "energy_above_that_mixture_meV_per_atom": 1}, "notes_on_the_results": {"notes": ["The formation energy is relative to ω-Zr (lower in r²SCAN than its usual form), ferromagnetic fcc Co (lower in r²SCAN than its usual form), ferromagnetic fcc Ni and fcc Al.", "Its electrons could fill whole bands, but these overlap the next by at least 1.45 eV."]}, "run_times": {"relaxation_and_ground_state": ["The learned potential PET-OMat, first guess at the structure, which DFT may not use (4 atoms): 8 s on 4 vCPUs (Intel Xeon).", "r²SCAN single point, 10 runs: from 5 s (4 atoms, 9×9×9 k-mesh, light settings) to 41 s (8 atoms, 768 k-points, spin-polarised) on 4 vCPUs (AMD EPYC), summing to 3.0 min.", "r²SCAN single point (16 atoms, 256 k-points, spin-polarised, light settings): 17 s on 16 vCPUs (AMD EPYC).", "r²SCAN relaxation (4 atoms, 9×9×9 k-mesh, spin-polarised, 5 steps): 8 s on 4 vCPUs (AMD EPYC).", "r²SCAN relaxation, 2 runs (spin-polarised, 4 steps): 12 s (4 atoms, 16×16×16 k-mesh) and 21 s (8 atoms, 768 k-points) on 16 vCPUs (AMD EPYC).", "r²SCAN single point with band energies, 3 runs (4 atoms, 16×16×16 k-mesh, spin-polarised): from 20 s (bands at 11 k-points) to 27 s (bands at 132 k-points) on 4 vCPUs (AMD EPYC), summing to 67 s.", "Together these used 31 vCPU-minutes."]}}